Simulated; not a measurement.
{"formula": "La2Am", "space_group": "R-3m", "property": "electric field gradients and quadrupole couplings", "method": {"name": "r²SCAN", "program": "dft", "known_error": "In our tests on 74 crystals, none a known magnet or with a U, 83 quadrupole couplings lay typically 10% from the measured ones, but small ones can be far off, and in four salts with nearly degenerate d orbitals Fe's Mössbauer splittings were mostly 1.6 to 3 times too large."}, "notes": ["The gradients are for atoms at rest. Vzz is the tensor's principal value of largest size. A coupling is the size of eQVzz/h, for the isotope's tabulated quadrupole moment Q (Stone, IAEA, INDC(NDS)-0833, 2021). A site's number counts its element's sites in the structure's order.", "Spin–orbit coupling is left out, which can move the gradients at and beside Am. In our tests it moved some heavy elements' by next to nothing, and Bi's in Bi₂Se₃ by over half.", "The gradients are those of the magnetic state, whose order, uneven filling of the orbitals or slight distortion can give a site a gradient or an asymmetry that the structure's symmetry forbids. Where it makes a site's atoms differ, the largest is given. An NQR line leaves out the hyperfine field of that order, which would split it.", "The remaining notes are on the crystal's structure and ground state.", "Nearly all the compounds of Am from which the hull is built are copies of like elements' compounds, so a missing competing phase is likelier than usual.", "A partly filled 5f shell has several states in r²SCAN, and a calculation can end in one that is up to 0.1 eV per atom above the lowest, with another gap and another ranking of the magnetic orders. In our tests, r²SCAN's volumes for metals with moments on americium ran from 4 to 15% too large. In our tests against measurement, r²SCAN bound trivalent americium too weakly, by about 0.8 eV for each Am atom, and tetravalent by 0.4. So it can make americium divalent where it really isn't.", "The ground state's moments on americium are the spins alone, without the orbital moments that spin–orbit coupling brings. In trivalent americium, the usual kind, the orbital moment cancels the spin, so americium may really have no moment.", "DFT can miss strong correlation in the 5f bands of americium, so the real states at the Fermi level may be quite different.", "r²SCAN can give a metal moments that are too large, or that the real one lacks, and can choose the wrong order."], "values": {"sites": {"La1": {"Vzz_1e21_V_per_m2": 2.91, "asymmetry": 0.0, "Vzz_axis": "along c", "isotope": "139La", "quadrupole_coupling_size_MHz": 14.5, "highest_NQR_line_MHz": 3.1}, "La2": {"Vzz_1e21_V_per_m2": 0.53, "asymmetry": 0.0, "Vzz_axis": "along c", "isotope": "139La", "quadrupole_coupling_size_MHz": 2.65, "highest_NQR_line_MHz": 0.567}, "Am": {"Vzz_1e21_V_per_m2": null}}}, "structure": {"cell": {"a": 3.774, "c": 53.931}, "sites": [["La", "6c", 0, 0, 0.1379], ["La", "6c", 0, 0, 0.3052], ["Am", "6c", 0, 0, 0.4165]], "relaxed_in": "r²SCAN", "starting_structure": "a guess, made by putting other elements into another crystal's structure, with its cell estimated from like compounds, by learned potentials and a fit to DFT's volumes"}, "ground_state": {"method": "r²SCAN", "program": "dft", "energy_above_hull_meV_per_atom": 23, "magnetic_order": "ferromagnetic"}, "notes_on_the_results": {"notes": ["In 10²¹ V/m², Vzz comes out as +16.0 (asymmetry 0.00) at Am. That isn't given as a value, since the f shell may be partly filled, and this calculation can't be relied on for which of its orbitals are filled.", "The remaining notes are on the crystal's structure and ground state.", "The crystal lies 23 meV per atom above another structure of this formula, one built by analogy with a form of La₂Nd, in space group I4/mmm."]}, "run_times": {"this_property": ["r²SCAN single point with electric field gradients, 2 runs (6 atoms, spin-polarised): 21 s (1,323 k-points) and 36 s (1,936 k-points) on 16 vCPUs (AMD EPYC)."]}}